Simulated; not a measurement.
{"formula": "Na3Pb2PaTe6", "space_group": "C2/m", "property": "effective masses", "method": {"name": "r²SCAN+rVV10 without spin–orbit coupling or phonons, as the bare bands' conductivity masses, averaged over each edge's carriers at 300 K", "program": "The DFT code and BoltzTraP2 26.3.1"}, "notes": ["A carrier's mass is the harmonic mean over directions.", "The distance to the next band is the least at one k-point, among the states within 0.1 eV of the edge.", "A density-of-states mass gives the effective density of states at 300 K, and can lie under the conductivity mass where a band isn't parabolic.", "Values are capped at 50 mₑ. A heavier mass is only rough, and the interpolation's noise can make it far too light.", "In reality an actinide's 5f bands are much changed by spin–orbit coupling and by correlation, which are left out, so the figures for any edge that is made of them are only a rough guide.", "Coordinates of k are in the reciprocal axes of the conventional cell.", "The remaining notes are on the crystal's structure and ground state.", "Few compounds of Pa have been made, so a missing competing phase is likelier than usual.", "Without spin–orbit coupling, the gap in r²SCAN+rVV10 of a compound of Pb, Bi or Po can be far wider than the real one, as it is in PbTe and Bi₂Te₃.", "With spin–orbit coupling a gap in r²SCAN+rVV10 is usually too narrow, so it needn't be nearer the real one than the gap without."], "caution": "Some of these results are doubtful; see the notes after them.", "values": {"electron_mass_mₑ": "over 50", "electron_masses_by_direction_mₑ": {"at 5° from a": "over 50", "along b": "over 50", "at 5° from the normal to the ab plane": "over 50"}, "electron_density_of_states_mass_mₑ": 25, "effective_density_of_conduction_states_at_300_K_per_cm3": 3.2e+21, "conduction_bottom_at": "zone-boundary point k = (0, 1, 0.5)", "distance_to_the_next_conduction_band_eV": 0.09, "hole_mass_mₑ": 0.6, "hole_masses_by_direction_mₑ": {"along a": 0.36, "along b": 0.61, "normal to the ab plane": 1.8}, "hole_density_of_states_mass_mₑ": 1.4, "effective_density_of_valence_states_at_300_K_per_cm3": 4.1e+19, "valence_top_at": "zone-boundary point k = (0, 1, 0)", "distance_to_the_next_valence_band_eV": 0.22}, "structure": {"cell": {"a": 7.876, "b": 13.644, "c": 7.757, "beta": 109.88}, "sites": [["Na", "2a", 0, 0, 0], ["Na", "4g", 0, 0.3245, 0], ["Pb", "4h", 0, 0.1648, 0.5], ["Pa", "2d", 0, 0.5, 0.5], ["Te", "4i", 0.2689, 0, 0.7402], ["Te", "8j", 0.2364, 0.3433, 0.74]], "relaxed_in": "r²SCAN+rVV10", "starting_structure": "a calculated one from the Alexandria database"}, "ground_state": {"method": "r²SCAN+rVV10", "program": "dft", "energy_above_hull_meV_per_atom": 0, "magnetic_order": "none"}, "notes_on_the_results": {"notes": ["Electrons, whose edge lies at the zone-boundary point k = (0, 1, 0.5): 110 mₑ at 5° from a, 140 along b and 680 at 5° from the normal to the ab plane, with a harmonic mean of 170. Their density-of-states mass, with all bands and valleys, is 25.3 mₑ. At the edge's own wavevector, the next band lies 0.10 eV higher. Among the states within 0.1 eV of the edge, that vertical distance falls to about 0.09 eV."], "on_the_method": {"known_error": "We have no test on bands as narrow as its electrons', whose masses depend strongly on the functional, and whose real carriers often hop as small polarons."}}, "run_times": {"this_property": ["r²SCAN+rVV10 single point with band energies, 6 runs (12 atoms, 3×3×3 k-mesh): from 6 s (bands at 46 k-points) to 46 s (bands at 320 k-points) on 16 vCPUs, summing to 2.0 min.", "BoltzTraP2, band interpolation and Boltzmann transport (12 atoms, 10 bands, 822 irreducible k-points): 30 s on 4 vCPUs (Intel Xeon).", "Together these used 33 vCPU-minutes."]}}